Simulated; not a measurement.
{"formula": "CsZnP3O9", "space_group": "R3", "property": "electric field gradients and quadrupole couplings", "method": {"name": "r²SCAN", "program": "dft", "known_error": "In our tests on 74 crystals, 83 quadrupole couplings of various elements lay typically 10% from the measured ones, and within 25% four times in five, though small ones can be far off."}, "notes": ["The gradients are for atoms at rest. Vzz is the tensor's principal value of largest size. A coupling is the size of eQVzz/h, for the isotope's tabulated quadrupole moment Q (Stone, IAEA, INDC(NDS)-0833, 2021). A site's number counts its element's sites in the structure's order.", "The remaining notes are on the crystal's structure and ground state.", "The gap in r²SCAN is typically 20 to 30% too narrow, by our tests."], "structure": {"cell": {"a": 10.334, "c": 7.422}, "sites": [["Cs", "3a", 0, 0, 0], ["Zn", "3a", 0, 0, 0.4988], ["P", "9b", 0.0948, 0.3364, 0.3418], ["O", "9b", 0.0019, 0.3156, 0.8561], ["O", "9b", 0.0883, 0.1897, 0.3381], ["O", "9b", 0.1906, 0.0986, 0.6587]], "relaxed_in": "r²SCAN", "starting_structure": "a guess, made by putting other elements into another crystal's structure, and relaxing or resizing it with learned potentials"}, "values": {"sites": {"Cs": {"Vzz_1e21_V_per_m2": -16.2, "asymmetry": 0.0, "isotope": "133Cs", "quadrupole_coupling_size_MHz": 1.34, "highest_NQR_line_MHz": 0.287}, "Zn": {"Vzz_1e21_V_per_m2": 1.25, "asymmetry": 0.0, "Vzz_axis": "along c", "isotope": "67Zn", "quadrupole_coupling_size_MHz": 3.69, "highest_NQR_line_MHz": 1.11}, "P": {"Vzz_1e21_V_per_m2": -8.44, "asymmetry": 0.36}, "O1": {"Vzz_1e21_V_per_m2": 13.7, "asymmetry": 0.31, "isotope": "17O", "quadrupole_coupling_size_MHz": 8.47, "highest_NQR_line_MHz": 2.5}, "O2": {"Vzz_1e21_V_per_m2": 8.97, "asymmetry": 0.27, "isotope": "17O", "quadrupole_coupling_size_MHz": 5.55, "highest_NQR_line_MHz": 1.64}, "O3": {"Vzz_1e21_V_per_m2": 8.97, "asymmetry": 0.23, "isotope": "17O", "quadrupole_coupling_size_MHz": 5.55, "highest_NQR_line_MHz": 1.65}}}, "ground_state": {"method": "r²SCAN", "program": "dft", "energy_above_hull_meV_per_atom": 0, "magnetic_order": "none"}, "run_times": {"this_property": ["r²SCAN single point with electric field gradients (14 atoms, 176 k-points): 28 s on 4 vCPUs (Intel Xeon)."]}}